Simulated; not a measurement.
{"formula": "PtAuSn2", "space_group": "P-3m1", "property": "optical response and colour of a metal", "method": {"name": "r²SCAN", "program": "dft", "known_error": "In our tests on 21 metals, its reflectance near 633 nm missed the measured one by 4 percentage points in the median, but by 19 to 28 in copper, TiN and AuAl₂, and in an earlier test by 38 in VN."}, "notes": ["The spectrum is that of independent particles, without local fields or spin–orbit coupling. The free electrons' damping isn't calculated, but taken as 0.1 eV. The transitions between bands are smeared by 0.1 eV, and their lifetimes, which would smooth peaks and dips, are left out.", "A reflectance is a flat surface's at normal incidence, and the colour is that of its mirror reflection in daylight. They and ε are means over polarisations. The film is free-standing and has that mean ε, and the sunlight is AM1.5G. The sphere is far smaller than the wavelength, and a value for a range is a mean over photon energy. The dip is the lowest clear local minimum from 390 to 750 nm, and its place is only rough.", "r²SCAN puts the filled d bands of Au too high, so any transitions from them begin too low, in a true metal by some tenths of an eV.", "The lowest plasmon is taken as the first energy at which ε₁ rises through zero with an ε₂ under 2, or under 5 if that zero is sharp. The strongest peak of energy loss can lie far higher. Over 8 eV ε₁ often grazes zero, so the plasmon can be many eV wide, and another zero could have counted. Its energy hasn't been tested against measurement."], "values": {"unscreened_plasma_energy_of_free_electrons_eV": 6.44, "least_unscreened_plasma_energy_over_polarisations_eV": 5.58, "polarisation_of_plasmon_and_onset": "across c", "lowest_plasmon_eV": 13.21, "interband_onset_eV": null, "reflectance_percent": {"450 nm": 65, "550 nm": 71, "633 nm": 68, "650 nm": 67}, "permittivity_at_633_nm": {"ε1": -15, "ε2": 26}, "dip_in_reflectance": {"wavelength_nm": 710, "reflectance_percent": 65}, "interband_ε2": {"0.5 eV": 57, "0.75 eV": 38, "1 eV": 31, "1.25 eV": 30, "1.5 eV": 28, "2 eV": 24, "3 eV": 7.8, "5 eV": 6.0}, "plasmonic_quality_−ε1/ε2_at_633_nm": 0.57, "colour_CIELAB": {"L*": 87, "a*": -2, "b*": 5, "C*": 5}, "sunlight_absorbed_by_an_opaque_piece_percent": 30, "daylight_through_a_10_nm_film_percent": 21, "width_of_hyperbolic_range_eV": 0.0, "absorption_of_a_small_sphere_in_water_um2_per_um3": {"400 to 700 nm": 17, "700 to 1350 nm": 4.5}, "mean_interband_ε2_from_800_to_2500_nm": 35}, "structure": {"cell": {"a": 4.23, "c": 5.548}, "sites": [["Pt", "1a", 0, 0, 0], ["Au", "1b", 0, 0, 0.5], ["Sn", "2d", "1/3", "2/3", 0.2287]], "relaxed_in": "r²SCAN", "starting_structure": "a calculated one from the Open Quantum Materials Database"}, "ground_state": {"method": "r²SCAN", "program": "dft", "energy_above_hull_meV_per_atom": 12, "magnetic_order": "none"}, "notes_on_the_results": {"notes": ["The free electrons' plasma energy is 6.44 eV (6.8 across c and 5.6 along c). The plasmon is given for light polarised across c, where the crystal conducts best. With the transitions between bands, the lowest plasmon lies at 13.21 eV, where that polarisation's ε₁ rises through zero and ε₂, with the free electrons' part, is 1.3.", "For light polarised across c, the ε₂ of the transitions between bands is already over 1 at 0.3 eV, the lowest energy that is looked at, so no onset is given. A clear window, in which it stays under 1 just above the plasmon, is looked for only where the plasmon lies under 5 eV.", "At 633 nm, by axis, ε is −22 + 28i across c and −0.66 + 22i along c. Depending on the polarisation, it reflects 75% across c and 55% along c, a contrast of 19 points by the unrounded values.", "The absorption of a small sphere of it in water has no strong, clear peak between 0.5 and 5 eV, but rises to 92 μm² per μm³ by 5 eV. The sphere's plasmon needs ε₁ near −3.5 and a small ε₂.", "From 3.12 eV to 4.13 eV, ε₁ is negative for one polarisation and positive for another, and that is the widest of several such stretches. But to count as hyperbolic it has to be larger in size than ε₂ in both, and no such range is 0.05 eV wide. Within that stretch it comes nearest at 3.56 eV, where ε is −4.6 + 8.5i across c and 3.2 + 10i along c."]}, "run_times": {"this_property": ["r²SCAN single point with independent-particle optics (4 atoms, 800 k-points, 65 bands, k·p interpolation between the k-points): 40 s on 4 vCPUs (AMD EPYC)."]}}